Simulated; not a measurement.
{"formula": "Hf3Zn2Al3", "space_group": "Cmcm", "property": "Bader charges", "method": {"name": "r²SCAN, with Bader's analysis of the density", "program": "our DFT code", "known_error": "In our tests on over 100 crystals, our DFT code's and VASP's mean charges of an element differed by 0.01 e in the median, and by about 0.3 e at most, in perchlorates, where our DFT code's match a calculation with all the electrons."}, "notes": ["Sites are numbered by element in the order of the structure's list, and are given only where an element's atoms differ by 0.05 e or more.", "A Bader charge is not an oxidation state: in a salt it's usually smaller, and in an alloy it also counts how the atoms share the space.", "Our own script averages the atoms' charges, and gives any maximum of the density on a bond between two like atoms of a non-metal or metalloid to those atoms.", "Electrons between the atoms, as in an electride, count as an atom's unless the density has a maximum there.", "The values leave out spin–orbit coupling."], "structure": {"cell": {"a": 4.054, "b": 10.008, "c": 13.787}, "sites": [["Hf", "4c", 0, 0.1484, 0.25], ["Hf", "8f", 0, 0.4278, 0.115], ["Zn", "8f", 0, 0.285, 0.6089], ["Al", "4c", 0, 0.8689, 0.25], ["Al", "8f", 0, 0.119, 0.0388]], "relaxed_in": "r²SCAN", "starting_structure": "a calculated one from the Alexandria database"}, "values": {"mean_charges_e": {"Hf": 1.21, "Zn": -1.93, "Al": 0.08}, "charges_of_unlike_sites_e": {"Al1": -0.41, "Al2": 0.33}, "mean_basin_volumes_Å3": {"Hf": 16.7, "Zn": 22.1, "Al": 15.2}}, "ground_state": {"method": "r²SCAN", "program": "our DFT code", "energy_above_hull_meV_per_atom": 53, "magnetic_order": "none"}, "run_times": {"this_property": ["Our DFT code, r²SCAN single point with Bader charges (16 atoms, 300 k-points): 22 s on 16 vCPUs (AMD EPYC)."]}}